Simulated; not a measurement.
{"material": "Ba₀.₅Pb₀.₅Zr₀.₅Ge₀.₅O₃/La₀.₅Y₀.₅InO₃ on La₀.₅Y₀.₅InO₃(001)", "family": "junctions of perovskite oxides", "design": {"substrate": "La0.5Y0.5InO3", "face": "001", "first": "Ba0.5Pb0.5Zr0.5Ge0.5O3", "second": "La0.5Y0.5InO3"}, "junction": "Ba₀.₅Pb₀.₅Zr₀.₅Ge₀.₅O₃/La₀.₅Y₀.₅InO₃ on La₀.₅Y₀.₅InO₃(001)", "structure": "perovskite", "substrate": "La₀.₅Y₀.₅InO₃", "face": "(001)", "method": {"program": "dft", "version": "0.2.0 for most permittivities and relaxations of superlattices", "settings": "PAW at 520 eV. Each layer is relaxed in r²SCAN as a strained bulk crystal. Its band edges are those of a dielectric-dependent hybrid, which is PBE0 with its share of exact exchange set once to the inverse of the layer's electronic permittivity in r²SCAN. r²SCAN adds the shifts from a finer k-mesh and from spin–orbit coupling. The potentials at the atoms of an r²SCAN superlattice line up the two layers, whose middles are held while the interfaces relax, and the barriers are the mean of its two interfaces'."}, "check_against_measurements": {"summary": "The barrier for holes was compared with five measured junctions (Schafranek et al., 2011; Treske et al., 2015; Baniecki et al., 2017; Kim et al., 2019; Hoffmann et al., 2026), which are too few for a verdict. Two of the five are photoemission values that their authors think 0.3 and 0.4 eV too small, and two more junctions were left out since laboratories disagree. Its mean error was 0.58 eV in a value, more than the measured values' mean size of 0.34 eV, and 0.43 eV in a change between two junctions, which beats predicting no change (0.73 eV) only through one of the five. Two barriers calculated as 1.1 eV were measured as 0.16 and 0.30 eV, and one calculated as −0.54 eV as 0.15 eV. HSE06, which hadn't been chosen beforehand, did better on the same five, with 0.37 eV in a value and 0.16 eV in a change. The barrier for electrons did worse than predicting no change, with a mean error of 1.2 eV on six junctions, whose values were derived from valence offsets and gaps, or from tunnelling fits that their authors call underestimates (Kim et al., 2017 and 2019; Cho et al., 2021). Alloys and the gaps are unchecked.", "properties": {"barrier for holes": {"bar": "missed, with too few cases, an error in a change of 0.43 eV, against a bar of 0.35 and 0.73 for predicting no change, and an error in a value of 0.58 eV, against a bar of 0.17", "least_change_taken_as_resolved": "0.75 eV"}}, "failed": {"barrier for electrons": "an error in a change of 0.83 eV, against a bar of 0.13 and 0.27 for predicting no change"}}, "warnings": "An alloy is one small ordered cell, the interfaces are undoped, and the atoms don't vibrate. Whether a layer could be grown, or would relax its strain, separate or take another structure, is untested. Each bulk layer keeps a centre of inversion, so a ferroelectric is calculated unpolarised. The superlattice's free planes can polarise. In five junctions with a titanate, barring their moves in the plane changed the r²SCAN line-up by up to 0.05 eV. Relaxed in the DFT code's r²SCAN, eleven alloys' lattice constants lay from 0.1% below to 0.8% above the interpolated ones, so an alloy's strains can be out by that much. Two B cations in equal amounts are in rock-salt order, whose gap may be far from a random alloy's. The layers share an AO plane at one interface and a BO₂ plane at the other, and the barriers are the mean of the two. Those planes leave no charge even where the cations' valences differ, so any electron gas is left out.", "definitions": "The barrier for electrons is the second layer's conduction edge less the first's, and that for holes is the first's valence edge less the second's. Of the four methods, the last is the result, and the only one that the check against measurements speaks of. The substrate only sets the lattice in the plane. Strain is positive under tension, against a lattice that in an alloy is interpolated linearly between calculated ones.", "barriers_from_the_first_layer_into_the_second_eV": {"r²SCAN": {"electrons": -0.542, "holes": -0.144}, "HSE06": {"electrons": -0.583, "holes": -0.01}, "dielectric-dependent hybrid": {"electrons": -0.502, "holes": 0.162}, "that hybrid with spin–orbit coupling": {"electrons": 0.081, "holes": 0.166}}, "calculated_alignment": "between straddling and staggered, as one barrier is under 0.1 eV", "layers": [{"material": "Ba₀.₅Pb₀.₅Zr₀.₅Ge₀.₅O₃", "is_an_ordered_model_of_an_alloy": true, "strains_along_the_cell_vectors_in_the_plane_percent": [1.16, 1.16], "principal_strains_in_the_plane_percent": [1.16, 1.16], "strain_along_the_growth_percent": -1.28, "mean_bonds_A": {"Zr–O": 2.108, "Ge–O": 1.93}, "mean_B_O_B_angles_degrees": {"in the plane": 179.4, "across the plane": 179.8}, "electronic_permittivity_r2scan": 5.14, "share_of_exact_exchange": 0.195, "orbitals_of_the_edges_r2scan": {"valence": {"O 2p": 0.786, "Pb 6s": 0.209}, "conduction": {"O 2s": 0.065, "O 2p": 0.07, "Zr 5s": 0.006, "Zr 4d": 0.416, "Ge 4p": 0.043, "Ba 6s": 0.014, "Ba 5p": 0.006, "Pb 6p": 0.376}}, "gap_eV": {"r²SCAN": 4.084, "HSE06": 4.819, "dielectric-dependent hybrid": 5.098, "that hybrid with spin–orbit coupling": 4.511}, "structure_before_relaxing_A": {"symbols": ["O", "O", "O", "O", "O", "O", "O", "O", "O", "O", "O", "O", "Zr", "Ge", "Ge", "Zr", "Ba", "Pb", "Ba", "Pb"], "cell": [[5.757, 0.0, 0.0], [0.0, 5.757, 0.0], [0.0, 0.0, 7.992514]], "positions": [[1.295325, 1.583175, -0.19982], [4.173825, 1.295325, 0.19982], [1.583175, 4.461675, -0.19982], [4.461675, 4.173825, 0.19982], [0.28784, 0.0, 1.998128], [2.59066, 2.8785, 1.998128], [1.295325, 1.583175, 4.196077], [4.173825, 1.295325, 3.796437], [1.583175, 4.461675, 4.196077], [4.461675, 4.173825, 3.796437], [-0.28784, 0.0, 5.994385], [3.16634, 2.8785, 5.994385], [0.0, 0.0, 0.0], [2.8785, 2.8785, 0.0], [0.0, 0.0, 3.996257], [2.8785, 2.8785, 3.996257], [2.8785, 0.0, 1.998128], [0.0, 2.8785, 1.998128], [2.8785, 0.0, 5.994385], [0.0, 2.8785, 5.994385]]}, "structure_after_relaxing_A": {"symbols": ["O", "O", "O", "O", "O", "O", "O", "O", "O", "O", "O", "O", "Zr", "Ge", "Ge", "Zr", "Ba", "Pb", "Ba", "Pb"], "cell": [[5.757, 0.0, 0.0], [0.0, 5.757, 0.0], [0.002048, -0.003157, 7.945152]], "positions": [[1.494854, 1.503552, 7.943757], [4.264713, 1.507153, -0.000152], [1.494335, 4.24669, 7.945303], [4.264194, 4.250291, 0.001395], [0.001563, -0.00454, 2.081906], [2.875543, 2.877858, 1.890685], [1.372652, 1.384233, 3.973169], [4.386546, 1.384551, 3.972575], [1.372501, 4.369292, 3.972577], [4.386396, 4.36961, 3.971983], [5.757485, 0.001383, 5.863246], [2.883504, 2.875985, 6.054467], [-0.0, 0.0, 0.0], [2.8785, 2.8785, 0.0], [0.001024, -0.001578, 3.972576], [2.879524, 2.876922, 3.972576], [2.879553, 0.000235, 1.98628], [0.00555, 2.886179, 1.986378], [2.879495, -0.003392, 5.958872], [-0.003502, 2.867664, 5.958774]]}}, {"material": "La₀.₅Y₀.₅InO₃", "is_an_ordered_model_of_an_alloy": true, "strains_along_the_cell_vectors_in_the_plane_percent": [0.0, 0.0], "principal_strains_in_the_plane_percent": [0.0, 0.0], "strain_along_the_growth_percent": 0.44, "mean_bonds_A": {"In–O": 2.17}, "mean_B_O_B_angles_degrees": {"in the plane": 141.6, "across the plane": 137.0}, "electronic_permittivity_r2scan": 4.36, "share_of_exact_exchange": 0.229, "orbitals_of_the_edges_r2scan": {"valence": {"O 2p": 0.941, "In 4d": 0.052}, "conduction": {"O 2s": 0.257, "O 2p": 0.148, "In 5s": 0.333, "La 5s": 0.01, "La 6s": 0.143, "Y 4s": 0.006, "Y 5s": 0.097}}, "gap_eV": {"r²SCAN": 3.398, "HSE06": 4.226, "dielectric-dependent hybrid": 4.759, "that hybrid with spin–orbit coupling": 4.759}, "structure_before_relaxing_A": {"symbols": ["O", "O", "O", "O", "O", "O", "O", "O", "O", "O", "O", "O", "In", "In", "In", "In", "La", "Y", "La", "Y"], "cell": [[5.757, 0.0, 0.0], [0.0, 5.757, 0.0], [0.0, 0.0, 8.142]], "positions": [[1.295325, 1.583175, -0.203541], [4.173825, 1.295325, 0.203541], [1.583175, 4.461675, -0.203541], [4.461675, 4.173825, 0.203541], [0.287863, 0.0, 2.0355], [2.590637, 2.8785, 2.0355], [1.295325, 1.583175, 4.274541], [4.173825, 1.295325, 3.867459], [1.583175, 4.461675, 4.274541], [4.461675, 4.173825, 3.867459], [-0.287863, 0.0, 6.1065], [3.166363, 2.8785, 6.1065], [0.0, 0.0, 0.0], [2.8785, 2.8785, 0.0], [0.0, 0.0, 4.071], [2.8785, 2.8785, 4.071], [2.8785, 0.0, 2.0355], [0.0, 2.8785, 2.0355], [2.8785, 0.0, 6.1065], [0.0, 2.8785, 6.1065]]}, "structure_after_relaxing_A": {"symbols": ["O", "O", "O", "O", "O", "O", "O", "O", "O", "O", "O", "O", "In", "In", "In", "In", "La", "Y", "La", "Y"], "cell": [[5.757, 0.0, 0.0], [0.0, 5.757, 0.0], [0.0, 0.0, 8.17775]], "positions": [[1.09892, 1.784112, 7.600979], [4.016213, 1.148228, 0.518042], [1.740787, 4.608772, 7.659708], [4.65808, 3.972888, 0.576771], [0.645577, 0.39198, 2.044437], [2.062054, 3.133154, 2.044437], [1.09892, 1.784112, 4.665646], [4.016213, 1.148228, 3.570833], [1.740787, 4.608772, 4.606917], [4.65808, 3.972888, 3.512104], [5.111423, -0.39198, 6.133312], [3.694946, 2.623846, 6.133312], [-0.0, 0.0, -0.0], [2.8785, 2.8785, -0.0], [-0.0, 0.0, 4.088875], [2.8785, 2.8785, 4.088875], [2.939625, -0.300304, 2.044437], [-0.115959, 2.567547, 2.044437], [2.817375, 0.300304, 6.133312], [0.115959, 3.189453, 6.133312]]}}], "superlattice": {"thicknesses_A": {"Ba₀.₅Pb₀.₅Zr₀.₅Ge₀.₅O₃": 21.8, "La₀.₅Y₀.₅InO₃": 26.6}, "atoms_held": [1, 3, 6, 8, 11, 14, 17, 20, 23, 26, 29, 31, 34, 36, 39, 42, 45, 48, 51, 53, 56, 59, 63, 66, 70, 73, 76, 79, 82, 85, 89, 92, 95, 98, 102, 105, 108, 111, 115, 118], "structure_before_relaxing_A": {"symbols": ["O", "O", "O", "O", "O", "O", "O", "O", "O", "O", "O", "O", "O", "O", "O", "O", "O", "O", "O", "O", "O", "O", "O", "O", "O", "O", "O", "O", "O", "O", "O", "O", "O", "Zr", "Zr", "Zr", "Ge", "Ge", "Ge", "Ge", "Ge", "Zr", "Zr", "Zr", "Ba", "Ba", "Ba", "Pb", "Pb", "Pb", "Ba", "Ba", "Pb", "Pb", "Pb", "O", "O", "O", "O", "O", "O", "O", "O", "O", "O", "O", "O", "O", "O", "O", "O", "O", "O", "O", "O", "O", "O", "O", "O", "O", "O", "O", "O", "O", "O", "O", "O", "O", "O", "O", "O", "O", "O", "O", "In", "In", "In", "In", "In", "In", "In", "In", "In", "In", "In", "In", "In", "La", "La", "La", "Y", "Y", "Y", "La", "La", "La", "La", "Y", "Y", "Y"], "cell": [[5.757, 0.0, 0.0], [0.0, 5.757, 0.0], [0.005632, -0.008682, 48.426856]], "positions": [[1.498438, 1.498027, 48.425461], [1.494854, 1.503552, 7.943757], [1.496902, 1.500395, 15.888909], [4.266761, 1.503996, 7.945], [4.268809, 1.500839, 15.890152], [1.492287, 4.249847, 0.000151], [1.494335, 4.24669, 7.945303], [1.496383, 4.243533, 15.890455], [4.266242, 4.247134, 7.946547], [4.26829, 4.243977, 15.891699], [0.001563, 5.75246, 2.081906], [0.003611, 5.749303, 10.027058], [0.005659, 5.746146, 17.97221], [2.875543, 2.877858, 1.890685], [2.877591, 2.874701, 9.835837], [2.879639, 2.871544, 17.780989], [1.372652, 1.384233, 3.973169], [1.3747, 1.381076, 11.918321], [1.376748, 1.377919, 19.863473], [4.386546, 1.384551, 3.972575], [4.388594, 1.381394, 11.917727], [4.390642, 1.378237, 19.862879], [1.372501, 4.369292, 3.972577], [1.374549, 4.366135, 11.917729], [1.376597, 4.362978, 19.862881], [4.386396, 4.36961, 3.971983], [4.388444, 4.366453, 11.917135], [4.390492, 4.363296, 19.862287], [5.757485, 0.001383, 5.863246], [0.002533, -0.001774, 13.808398], [2.883504, 2.875985, 6.054467], [2.885552, 2.872828, 13.999619], [2.8876, 2.869671, 21.944771], [0.0, -0.0, 0.0], [0.002048, 5.753843, 7.945152], [0.004096, 5.750686, 15.890304], [2.880548, 2.875343, 7.945152], [2.882596, 2.872186, 15.890304], [0.001024, 5.755422, 3.972576], [0.003072, 5.752265, 11.917728], [0.00512, 5.749108, 19.86288], [2.879524, 2.876922, 3.972576], [2.881572, 2.873765, 11.917728], [2.88362, 2.870608, 19.86288], [2.879553, 0.000235, 1.98628], [2.881601, 5.754078, 9.931432], [2.883649, 5.750921, 17.876584], [0.00555, 2.886179, 1.986378], [0.007598, 2.883022, 9.93153], [0.009646, 2.879865, 17.876682], [2.879495, 5.753608, 5.958872], [2.881543, 5.750451, 13.904024], [5.753498, 2.867664, 5.958774], [5.755546, 2.864507, 13.903926], [5.757594, 2.86135, 21.849078], [1.104552, 1.77543, 23.316835], [1.104552, 1.77543, 31.494585], [1.104552, 1.77543, 39.672335], [4.021845, 1.139546, 24.411648], [4.021845, 1.139546, 32.589398], [4.021845, 1.139546, 40.767148], [4.016213, 1.148228, 0.518042], [1.746419, 4.60009, 23.375564], [1.746419, 4.60009, 31.553314], [1.746419, 4.60009, 39.731064], [4.663712, 3.964206, 24.470377], [4.663712, 3.964206, 32.648127], [4.663712, 3.964206, 40.825877], [4.65808, 3.972888, 0.576771], [0.651209, 0.383298, 25.938043], [0.651209, 0.383298, 34.115793], [0.651209, 0.383298, 42.293543], [2.067686, 3.124472, 25.938043], [2.067686, 3.124472, 34.115793], [2.067686, 3.124472, 42.293543], [1.104552, 1.77543, 28.559252], [1.104552, 1.77543, 36.737002], [1.104552, 1.77543, 44.914752], [4.021845, 1.139546, 27.464439], [4.021845, 1.139546, 35.642189], [4.021845, 1.139546, 43.819939], [1.746419, 4.60009, 28.500523], [1.746419, 4.60009, 36.678273], [1.746419, 4.60009, 44.856023], [4.663712, 3.964206, 27.40571], [4.663712, 3.964206, 35.58346], [4.663712, 3.964206, 43.76121], [5.117055, 5.356338, 21.849168], [5.117055, 5.356338, 30.026918], [5.117055, 5.356338, 38.204668], [5.117055, 5.356338, 46.382418], [3.700578, 2.615164, 30.026918], [3.700578, 2.615164, 38.204668], [3.700578, 2.615164, 46.382418], [0.005632, 5.748318, 23.893606], [0.005632, 5.748318, 32.071356], [0.005632, 5.748318, 40.249106], [2.884132, 2.869818, 23.893606], [2.884132, 2.869818, 32.071356], [2.884132, 2.869818, 40.249106], [2.8785, 2.8785, 0.0], [0.005632, 5.748318, 27.982481], [0.005632, 5.748318, 36.160231], [0.005632, 5.748318, 44.337981], [2.884132, 2.869818, 27.982481], [2.884132, 2.869818, 36.160231], [2.884132, 2.869818, 44.337981], [2.945257, 5.448014, 25.938043], [2.945257, 5.448014, 34.115793], [2.945257, 5.448014, 42.293543], [5.646673, 2.558865, 25.938043], [5.646673, 2.558865, 34.115793], [5.646673, 2.558865, 42.293543], [2.823007, 0.291622, 21.849168], [2.823007, 0.291622, 30.026918], [2.823007, 0.291622, 38.204668], [2.823007, 0.291622, 46.382418], [0.121591, 3.180771, 30.026918], [0.121591, 3.180771, 38.204668], [0.121591, 3.180771, 46.382418]]}, "structure_after_relaxing_A": {"symbols": ["O", "O", "O", "O", "O", "O", "O", "O", "O", "O", "O", "O", "O", "O", "O", "O", "O", "O", "O", "O", "O", "O", "O", "O", "O", "O", "O", "O", "O", "O", "O", "O", "O", "Zr", "Zr", "Zr", "Ge", "Ge", "Ge", "Ge", "Ge", "Zr", "Zr", "Zr", "Ba", "Ba", "Ba", "Pb", "Pb", "Pb", "Ba", "Ba", "Pb", "Pb", "Pb", "O", "O", "O", "O", "O", "O", "O", "O", "O", "O", "O", "O", "O", "O", "O", "O", "O", "O", "O", "O", "O", "O", "O", "O", "O", "O", "O", "O", "O", "O", "O", "O", "O", "O", "O", "O", "O", "O", "O", "In", "In", "In", "In", "In", "In", "In", "In", "In", "In", "In", "In", "In", "La", "La", "La", "Y", "Y", "Y", "La", "La", "La", "La", "Y", "Y", "Y"], "cell": [[5.757, 0.0, 0.0], [0.0, 5.757, 0.0], [0.005632, -0.008682, 48.426856]], "positions": [[1.185068, 1.672216, 47.831695], [1.494854, 1.503552, 7.943757], [1.480928, 1.517397, 15.866175], [4.266761, 1.503996, 7.945], [4.27487, 1.538746, 15.947188], [1.700303, 4.589816, -0.537997], [1.494335, 4.24669, 7.945303], [1.4926, 4.272005, 15.832139], [4.266242, 4.247134, 7.946547], [4.24682, 4.274838, 15.886625], [0.148537, 5.68171, 2.062475], [0.003611, 5.749303, 10.027058], [0.057627, 5.794937, 17.985026], [2.662435, 2.906457, 1.969712], [2.877591, 2.874701, 9.835837], [2.853136, 2.936284, 17.761801], [1.406593, 1.326869, 4.055696], [1.3747, 1.381076, 11.918321], [1.389218, 1.392795, 19.993094], [4.394278, 1.334304, 3.939682], [4.388594, 1.381394, 11.917727], [4.368051, 1.480328, 19.646316], [1.356049, 4.321627, 4.067312], [1.374549, 4.366135, 11.917729], [1.375568, 4.501799, 20.065268], [4.396058, 4.34769, 3.920386], [4.388444, 4.366453, 11.917135], [4.243598, 4.525489, 19.857803], [5.72968, -0.048104, 5.87515], [0.002533, -0.001774, 13.808398], [2.848897, 2.87544, 6.073562], [2.885552, 2.872828, 13.999619], [3.130784, 2.64119, 21.838201], [-0.022667, 0.047001, -0.074646], [0.002048, 5.753843, 7.945152], [0.004215, 5.711046, 15.888457], [2.880548, 2.875343, 7.945152], [2.832146, 2.891989, 15.881305], [0.037092, 5.757721, 3.983459], [0.003072, 5.752265, 11.917728], [-0.066888, 5.790117, 19.885893], [2.918707, 2.832505, 3.990602], [2.881572, 2.873765, 11.917728], [2.807943, 2.972455, 19.856004], [2.890926, -0.045877, 2.037468], [2.881601, 5.754078, 9.931432], [2.830036, 5.791875, 17.865337], [0.06909, 3.022503, 2.099735], [0.007598, 2.883022, 9.93153], [-0.228156, 2.711211, 17.838063], [2.907419, 5.739684, 5.97559], [2.881543, 5.750451, 13.904024], [5.892684, 2.92922, 5.98595], [5.755546, 2.864507, 13.903926], [5.691236, 2.730141, 21.919972], [1.025094, 1.782879, 23.675294], [1.104552, 1.77543, 31.494585], [1.109351, 1.781141, 39.660312], [4.026307, 1.092961, 24.260261], [4.021845, 1.139546, 32.589398], [4.038106, 1.157042, 40.752108], [3.998317, 1.024175, 0.020411], [1.933783, 4.753302, 23.523679], [1.746419, 4.60009, 31.553314], [1.753499, 4.608175, 39.724738], [4.661134, 3.927719, 24.388019], [4.663712, 3.964206, 32.648127], [4.670269, 3.971293, 40.785758], [4.831086, 3.928071, 0.10985], [0.642118, 0.319873, 25.980198], [0.651209, 0.383298, 34.115793], [0.671344, 0.402272, 42.252208], [2.077093, 3.131851, 25.988035], [2.067686, 3.124472, 34.115793], [2.060545, 3.133771, 42.248467], [1.13904, 1.744522, 28.573891], [1.104552, 1.77543, 36.737002], [1.11316, 1.776684, 44.891647], [4.058605, 1.167392, 27.403821], [4.021845, 1.139546, 35.642189], [4.023256, 1.135694, 43.78409], [1.729481, 4.56181, 28.556485], [1.746419, 4.60009, 36.678273], [1.734141, 4.590363, 44.814411], [4.661277, 3.970046, 27.350412], [4.663712, 3.964206, 35.58346], [4.655296, 3.99151, 43.69414], [5.389876, 5.989251, 21.736054], [5.106121, 5.348513, 30.028166], [5.117055, 5.356338, 38.204668], [5.221468, 5.425932, 46.330341], [3.723648, 2.605114, 30.029272], [3.700578, 2.615164, 38.204668], [3.696696, 2.684356, 46.243263], [0.058347, 5.647964, 23.924644], [0.005632, 5.748318, 32.071356], [0.012473, 5.756436, 40.227259], [2.816196, 2.843664, 23.973266], [2.884132, 2.869818, 32.071356], [2.887199, 2.874713, 40.224689], [2.98052, 2.916141, -0.143395], [0.004489, 5.728981, 27.995069], [0.005632, 5.748318, 36.160231], [0.030714, 5.758539, 44.269066], [2.91392, 2.875219, 27.997254], [2.884132, 2.869818, 36.160231], [2.871177, 2.875441, 44.262011], [2.961364, 5.461291, 25.905233], [2.945257, 5.448014, 34.115793], [2.959861, 5.451226, 42.251618], [5.676101, 2.502267, 25.894073], [5.646673, 2.558865, 34.115793], [5.641878, 2.570294, 42.2517], [2.891145, 0.161749, 21.807443], [2.815502, 0.290285, 30.030726], [2.823007, 0.291622, 38.204668], [2.864634, 0.297503, 46.295403], [0.149937, 3.176475, 30.017766], [0.121591, 3.180771, 38.204668], [0.130471, 3.202307, 46.374649]]}}, "run_times": ["r²SCAN relaxation of a strained layer in the DFT code, 4 runs (20 atoms): 37 to 126 s each on 16 vCPUs (AMD EPYC, Intel Xeon).", "r²SCAN bands and permittivity of a strained layer in the DFT code, 2 runs (20 atoms): 194 to 203 s each on 16 vCPUs (Intel Xeon).", "r²SCAN, HSE06, dielectric-dependent hybrid and spin–orbit levels of a strained layer in the DFT code, 2 runs (20 atoms): 163 to 303 s each on 16 vCPUs (AMD EPYC, Intel Xeon).", "r²SCAN relaxation of the superlattice (120 atoms): 418 s on 16 vCPUs (Intel Xeon)."]}